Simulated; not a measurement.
{"formula": "CsLaGeS4", "space_group": "P2_1/m", "property": "band gap", "method": {"name": "HSE06, without phonons or spin–orbit coupling, but for the values that name the coupling", "program": "dft", "known_error": "In our tests on 150 semiconductors to which it gave 1 to 4 eV, HSE06 missed the measured gap by 0.3 eV on average, and was up to about 1 eV too narrow in ionic ones."}, "notes": ["HSE06's band edges were sought on its k-mesh, at points where the ground state's bands lie at or near their edges, and where its own levels pointed to a narrower gap. So a place that symmetry doesn't fix is usually taken from those bands, and is only rough.", "Coordinates of k are in the reciprocal axes of the conventional cell."], "values": {"band_gap_eV": 3.3, "gap_type": "indirect", "valence_top_at": "Γ", "conduction_bottom_at": "zone-boundary point k = (0.5, 0, 0)", "least_direct_gap_eV": 3.5, "least_direct_gap_at": "near k = (0.31, 0, −0.01)", "band_gap_with_spin_orbit_eV": 3.29}, "measured": ["Measured on CsLaGeS4 (orthorhombic): band gap 3.6 eV (single crystal).", "Measured on CsLaGeS4 (P212121): band gap 3.6 eV."], "structure": {"cell": {"a": 6.6, "b": 6.756, "c": 9.436, "beta": 108.99}, "sites": [["Cs", "2e", 0.23, 0.25, 0.4363], ["La", "2e", 0.2662, 0.25, 0.9511], ["Ge", "2e", 0.7054, 0.25, 0.8237], ["S", "2e", 0.905, 0.25, 0.0637], ["S", "2e", 0.9006, 0.25, 0.6759], ["S", "4f", 0.4855, 0.5063, 0.7895]], "relaxed_in": "r²SCAN+rVV10", "starting_structure": "a calculated one from the Alexandria database"}, "ground_state": {"method": "r²SCAN+rVV10", "program": "dft", "energy_above_hull_meV_per_atom": 0, "band_gap_eV": 2.69, "magnetic_order": "none"}, "notes_on_the_results": {"notes": ["The gap with spin–orbit coupling is HSE06's, less the 0.01 eV that the coupling takes from the gap in r²SCAN on this structure."]}, "run_times": {"this_property": ["HSE06 single point with band energies (14 atoms, 24 k-points, bands at 5 k-points): 26 s on 16 vCPUs (Intel Xeon).", "r²SCAN single point, 2 runs (14 atoms): 12 s (24 k-points) and 28 s (96 k-points) on 4 vCPUs (Intel Xeon).", "r²SCAN single point with band energies, 2 runs (14 atoms, 24 k-points): 6 s (bands at 84 k-points) and 7 s (bands at 46 k-points) on 16 vCPUs.", "r²SCAN single point with band energies, 2 runs (14 atoms, 24 k-points, bands at 10 k-points): 16 to 17 s each on 4 vCPUs (Intel Xeon).", "r²SCAN+SOC single point with band energies (14 atoms, 24 k-points, with a search for the band edges over many further k-points): 37 s on 16 vCPUs (Intel Xeon).", "Together these used 25 vCPU-minutes.", "Of these, the runs added for a study of the band edges with spin–orbit coupling (methods run: r²SCAN, r²SCAN+SOC) used 18 vCPU-minutes.", "A calculation may also rest on runs that weren't added for it."]}}